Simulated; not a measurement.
{"formula": "Y2Cu3GaGe4", "space_group": "P-4m2", "property": "relaxed structure and formation energy", "method": {"name": "r²SCAN", "program": "dft", "known_error": "On alloys and other crystals with few anions or none in our tests, it missed measured formation enthalpies by 0.05 eV per atom and volumes by 1.5% on average. Its competing phases and elements may have used any of our builds. Put on one zero, their energies agreed within 0.13 meV per atom in nine of ten, but about one magnetic run in fifty ended in another state."}, "notes": ["A learned potential took the relaxation's first steps, and DFT finished it. No distortion of lower symmetry was looked for, except any that an order of spins or orbitals brings, so the crystal may be unstable against one.", "The hull is built from a list of measured and predicted phases of these elements, in the same method. Most of those were relaxed by a learned potential and then loosely by DFT, which in a few left the potential's cell as it was.", "In our tests the cohesive energies of 22 transition metals missed by 0.4 eV per atom on average, and a compound carries its elements' errors in proportion.", "The states at the Fermi level are averaged over about 0.1 eV.", "A label such as Cu1 counts that element's sites, in the structure's order.", "The formation energy is relative to hcp Y (ferromagnetic in r²SCAN, unlike the real metal; the moments lower that metal by about 40 meV per Y atom), fcc Cu, α-Ga and diamond Ge.", "Our list of phases has no other structure of this formula, so none was compared."], "values": {"formation_energy_eV_per_atom": -0.458, "energy_above_hull_meV_per_atom": 71, "cohesive_energy_eV_per_atom": 4.29, "band_gap_eV": 0.0, "states_at_fermi_level_per_eV_per_atom": 0.14, "unenhanced_sommerfeld_coefficient_mJ_per_K2_per_mol_of_atoms": 0.34, "density_g_per_cm3": 6.98, "volume_Å3_per_atom": 17.33, "magnetic_order": "none", "dimensions_of_bonding": 3, "is_polar": false, "nearest_neighbours_Å": {"Cu–Ge": 2.32, "Ga–Ge": 2.53, "Y–Cu": 3.12}, "neighbours": {"Y": "6 Cu (4 at 3.12 and 2 at 3.35 Å), 8 Ge (4 at 3.13 and 4 at 3.23 Å) and 2 Ga at 3.35 Å", "Cu1": "4 Ge at 2.53 Å, 4 Ga at 2.90 Å and 4 Y at 3.35 Å", "Cu2": "5 Ge (1 at 2.32 and 4 at 2.45 Å) and 4 Y at 3.12 Å", "Ga": "4 Ge at 2.53 Å, 4 Cu at 2.90 Å and 4 Y at 3.35 Å", "Ge1 and Ge2": "4 Cu at 2.45 Å, 4 Ge at 2.90 Å and 4 Y at 3.23 Å [distorted cuboctahedron]", "Ge3": "3 Cu (1 at 2.32 and 2 at 2.53 Å), 2 Ga at 2.53 Å and 4 Y at 3.13 Å"}, "shortest_distances_of_other_pairs_Å": {"Cu–Cu": 3.96}, "lowest_mixture_of_other_formulas": [{"formula": "YCu2Ge2", "space_group": "I4/mmm", "share_of_atoms": 0.75, "formation_energy_eV_per_atom": -0.552, "structure_is_from": "the Materials Project"}, {"formula": "YGa2", "space_group": "P6/mmm", "share_of_atoms": 0.15, "formation_energy_eV_per_atom": -0.773, "structure_is_from": "the Materials Project"}, {"formula": "Ge", "share_of_atoms": 0.1}], "energy_above_that_mixture_meV_per_atom": 71}, "structure": {"cell": {"a": 4.099, "c": 10.312}, "sites": [["Y", "2g", 0, 0.5, 0.2576], ["Cu", "1a", 0, 0, 0], ["Cu", "2g", 0, 0.5, 0.631], ["Ga", "1b", 0.5, 0.5, 0], ["Ge", "1c", 0.5, 0.5, 0.5], ["Ge", "1d", 0, 0, 0.5], ["Ge", "2g", 0, 0.5, 0.856]], "relaxed_in": "r²SCAN", "before_relaxation": {"source": "a calculated one from the Alexandria database", "space_group": "P-4m2", "cell": {"a": 4.139, "c": 10.401}, "sites": [["Y", "2g", 0, 0.5, 0.2559], ["Cu", "1a", 0, 0, 0], ["Cu", "2g", 0, 0.5, 0.6316], ["Ga", "1b", 0.5, 0.5, 0], ["Ge", "1c", 0.5, 0.5, 0.5], ["Ge", "1d", 0, 0, 0.5], ["Ge", "2g", 0, 0.5, 0.8562]]}}, "notes_on_the_results": {"notes": ["No lower state came from starting with parallel spins.", "It has no gap, as the valence and conduction bands overlap, by at least 0.38 eV."]}, "run_times": {"relaxation_and_ground_state": ["The learned potential PET-MAD, first guess at the structure, which DFT may not use (10 atoms): 10 s on 4 vCPUs (Intel Xeon).", "r²SCAN single point, 5 runs (10 atoms): from 18 s (196 k-points, light settings) to 36 s (486 k-points) on 4 vCPUs (Intel Xeon), summing to 2.3 min.", "r²SCAN relaxation, 2 runs (10 atoms): 29 s (256 k-points, 6 steps) and 44 s (486 k-points, 4 steps) on 16 vCPUs (Intel Xeon).", "r²SCAN single point with band energies, 2 runs (10 atoms, 256 k-points): 26 s (bands at 415 k-points) and 28 s (bands at 126 k-points) on 16 vCPUs (Intel Xeon).", "r²SCAN single point with band energies, 2 runs (10 atoms, 256 k-points): 39 s (bands at 31 k-points) and 44 s (bands at 74 k-points) on 4 vCPUs (Intel Xeon).", "Together these used 49 vCPU-minutes."]}}